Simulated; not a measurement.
{"formula": "TiTaMoRu", "space_group": "P4mm", "property": "Bader charges", "method": {"name": "r²SCAN, with Bader's analysis of the density", "program": "our DFT code", "known_error": "In our tests on over 100 crystals, our DFT code's and VASP's mean charges of an element differed by 0.01 e in the median, and by about 0.3 e at most, in perchlorates, where our DFT code's match a calculation with all the electrons."}, "notes": ["A Bader charge is not an oxidation state: in a salt it's usually smaller, and in an alloy it also counts how the atoms share the space.", "Our own script averages the atoms' charges, and gives any maximum of the density on a bond between two like atoms of a non-metal or metalloid to those atoms.", "Electrons between the atoms, as in an electride, count as an atom's unless the density has a maximum there.", "The values leave out spin–orbit coupling."], "structure": {"cell": {"a": 3.144, "c": 6.329}, "sites": [["Ti", "1a", 0, 0, 0], ["Ta", "1a", 0, 0, 0.4979], ["Mo", "1b", 0.5, 0.5, 0.7534], ["Ru", "1b", 0.5, 0.5, 0.2484]], "relaxed_in": "r²SCAN", "starting_structure": "a calculated one from the Alexandria database"}, "values": {"mean_charges_e": {"Ti": 1.28, "Ta": 0.88, "Mo": -0.79, "Ru": -1.37}, "mean_basin_volumes_Å3": {"Ti": 9.9, "Ta": 14.3, "Mo": 18.6, "Ru": 19.7}}, "ground_state": {"method": "r²SCAN", "program": "our DFT code", "energy_above_hull_meV_per_atom": 91, "magnetic_order": "none"}, "run_times": {"this_property": ["Our DFT code, r²SCAN single point with Bader charges (4 atoms, 3,388 k-points): 44 s on 4 vCPUs (Intel Xeon)."]}}